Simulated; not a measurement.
{"formula": "K2Ca(CO3)2", "space_group": "R-3m", "property": "infrared spectrum", "method": {"name": "r²SCAN, from the harmonic vibrations at Γ and the Born charges", "program": "dft", "known_error": "In our tests of r²SCAN on 200 measured infrared and Raman lines of 41 crystals, half of the frequencies were within 1.6% and nine in ten within 7%, soft ones worst, but no intensity was compared with a measurement."}, "notes": ["By symmetry, the optical modes are 4A1g + 5Eg, seen in Raman spectra alone; 4A2u + 5Eu, seen in infrared spectra alone; and A1u + A2g, seen in neither.", "Only a few kinds of bond are examined in naming a mode's motion, so it may also stretch others.", "The lines are at their harmonic, transverse frequencies. Stability away from Γ wasn't calculated. Intensities are areas, averaged over directions and for a mole of the formula as it's written. A relative one has the largest as 100, and is null where symmetry forbids the line. Brackets give the direction of the field that is absorbed. Only the main shares of the kinetic energy are given.", "The remaining notes are on the crystal's structure and ground state.", "The gap in r²SCAN is typically 20 to 30% too narrow, by our tests."], "structure": {"cell": {"a": 5.381, "c": 17.994}, "sites": [["K", "6c", 0, 0, 0.2088], ["Ca", "3a", 0, 0, 0], ["C", "6c", 0, 0, 0.4125], ["O", "18h", 0.1382, 0.8618, 0.5871]], "relaxed_in": "r²SCAN", "starting_structure": "a measured one from the Crystallography Open Database"}, "values": {"infrared_active_lines": 9, "strongest_line_cm-1": 1432, "its_intensity_km_per_mol": 5740, "total_intensity_km_per_mol": 7382, "highest_polar_longitudinal_frequency_cm-1": 1558, "lines": [{"frequency_cm-1": 69, "symmetry": "Eg", "relative_intensity": null, "raman_active": true, "kinetic_energy": "O 75%, K 16%"}, {"frequency_cm-1": 108, "symmetry": "A1g", "relative_intensity": null, "raman_active": true, "kinetic_energy": "K 98%"}, {"frequency_cm-1": 126, "symmetry": "A2u (∥ c)", "relative_intensity": 3, "raman_active": false, "kinetic_energy": "K 65%, O 27%"}, {"frequency_cm-1": 132, "symmetry": "A2g", "relative_intensity": null, "raman_active": false, "kinetic_energy": "O 100%", "motion": "turns CO₃ groups"}, {"frequency_cm-1": 156, "symmetry": "A1u", "relative_intensity": null, "raman_active": false, "kinetic_energy": "O 100%", "motion": "turns CO₃ groups"}, {"frequency_cm-1": 157, "symmetry": "Eu (⊥ c)", "relative_intensity": 3, "raman_active": false, "kinetic_energy": "K 66%, O 18%"}, {"frequency_cm-1": 165, "symmetry": "Eg", "relative_intensity": null, "raman_active": true, "kinetic_energy": "K 81%, O 19%"}, {"frequency_cm-1": 177, "symmetry": "Eu (⊥ c)", "relative_intensity": 2, "raman_active": false, "kinetic_energy": "O 79%, Ca 20%", "motion": "turns CO₃ groups"}, {"frequency_cm-1": 227, "symmetry": "Eg", "relative_intensity": null, "raman_active": true, "kinetic_energy": "O 88%"}, {"frequency_cm-1": 238, "symmetry": "A1g", "relative_intensity": null, "raman_active": true, "kinetic_energy": "O 77%, C 21%", "motion": "shifts CO₃ groups"}, {"frequency_cm-1": 283, "symmetry": "Eu (⊥ c)", "relative_intensity": 15, "raman_active": false, "kinetic_energy": "Ca 51%, O 46%"}, {"frequency_cm-1": 292, "symmetry": "A2u (∥ c)", "relative_intensity": 4, "raman_active": false, "kinetic_energy": "Ca 81%"}, {"frequency_cm-1": 690, "symmetry": "Eu (⊥ c)", "relative_intensity": 0, "raman_active": false, "kinetic_energy": "O 91%", "motion": "bends CO₃ groups"}, {"frequency_cm-1": 690, "symmetry": "Eg", "relative_intensity": null, "raman_active": true, "kinetic_energy": "O 92%", "motion": "bends CO₃ groups"}, {"frequency_cm-1": 852, "symmetry": "A2u (∥ c)", "relative_intensity": 2, "raman_active": false, "kinetic_energy": "C 80%, O 20%", "motion": "bends CO₃ groups"}, {"frequency_cm-1": 873, "symmetry": "A1g", "relative_intensity": null, "raman_active": true, "kinetic_energy": "C 79%, O 21%", "motion": "bends CO₃ groups"}, {"frequency_cm-1": 1100, "symmetry": "A2u (∥ c)", "relative_intensity": 0, "raman_active": false, "kinetic_energy": "O 100%", "motion": "stretches C–O symmetrically"}, {"frequency_cm-1": 1103, "symmetry": "A1g", "relative_intensity": null, "raman_active": true, "kinetic_energy": "O 100%", "motion": "stretches C–O symmetrically"}, {"frequency_cm-1": 1411, "symmetry": "Eg", "relative_intensity": null, "raman_active": true, "kinetic_energy": "C 73%, O 27%", "motion": "stretches C–O antisymmetrically"}, {"frequency_cm-1": 1432, "symmetry": "Eu (⊥ c)", "relative_intensity": 100, "raman_active": false, "kinetic_energy": "C 74%, O 26%", "motion": "stretches C–O antisymmetrically"}]}, "ground_state": {"method": "r²SCAN", "program": "dft", "energy_above_hull_meV_per_atom": 0, "magnetic_order": "none"}, "notes_on_the_results": {"notes": ["The Born charges, as means over directions and each element's atoms, are 1.19 for K, 2.59 for Ca, 2.21 for C and −1.56 for O. A line's dipole needn't follow from the mean Born charges, since their principal values run from 0.29 to 3.17 for C and from −2.70 to −0.84 for O."]}, "run_times": {"this_property": ["r²SCAN DFPT Γ-point phonons, permittivity and Born charges with their ground state (11 atoms, 108 k-points, further k-points of its own for the field's response): 17 s on 16 vCPUs (AMD EPYC)."]}}